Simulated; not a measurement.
{"formula": "C7H4BClF3KO", "space_group": "P2_1/c", "property": "band gap", "method": {"name": "HSE06, without phonons or spin–orbit coupling, but for the values that name the coupling", "program": "dft", "known_error": "In our tests on crystals other than halides to which it gave 4 to 6 eV, HSE06 missed 14 measured band gaps by 0.4 eV on average, nearly always too narrow, and 28 edges of absorption by as much, either way."}, "notes": ["Coordinates of k are in the reciprocal axes of the conventional cell."], "values": {"band_gap_eV": 4.21, "gap_type": "direct", "valence_top_at": "Γ", "conduction_bottom_at": "Γ", "least_direct_gap_eV": 4.21, "band_gap_with_spin_orbit_eV": 4.21}, "structure": {"cell": {"a": 17.894, "b": 6.761, "c": 7.215, "beta": 91.38}, "sites": [["K", "4e", 0.0675, 0.1152, 0.3581], ["H", "4e", 0.1937, 0.1809, 0.7345], ["H", "4e", 0.3042, 0.105, 0.2372], ["H", "4e", 0.3255, 0.6981, 0.9477], ["H", "4e", 0.4382, 0.5864, 0.4492], ["B", "4e", 0.1019, 0.5943, 0.3718], ["C", "4e", 0.1837, 0.6999, 0.3555], ["C", "4e", 0.2466, 0.1215, 0.7844], ["C", "4e", 0.2516, 0.575, 0.344], ["C", "4e", 0.309, 0.2573, 0.2821], ["C", "4e", 0.3215, 0.6499, 0.4003], ["C", "4e", 0.3772, 0.1656, 0.8432], ["C", "4e", 0.3844, 0.5303, 0.4013], ["O", "4e", 0.1897, 0.6185, 0.8665], ["Cl", "4e", 0.4544, 0.1793, 0.3522], ["F", "4e", 0.045, 0.7343, 0.4037], ["F", "4e", 0.0789, 0.0138, 0.71], ["F", "4e", 0.103, 0.043, 1.02]], "relaxed_in": "r²SCAN+rVV10", "starting_structure": "a measured one from the Crystallography Open Database"}, "ground_state": {"method": "r²SCAN+rVV10", "program": "dft", "energy_above_hull_meV_per_atom": 260, "band_gap_eV": 2.97, "magnetic_order": "none"}, "notes_on_the_results": {"notes": ["The conduction bands are as low at the zone-boundary point k = (0.5, 0, 0), to within 0.01 eV.", "Spin–orbit coupling doesn't change the gap in r²SCAN on this structure, and so is taken not to change HSE06's."]}, "run_times": {"this_property": ["HSE06 single point with band energies (72 atoms, 12 k-points, bands at 7 k-points): 49 s on 32 vCPUs (AMD EPYC).", "r²SCAN single point, 2 runs (72 atoms): 10 s (12 k-points) and 19 s (50 k-points) on 16 vCPUs (AMD EPYC).", "r²SCAN single point with band energies, 2 runs (72 atoms, 12 k-points): 24 s (bands at 40 k-points) and 27 s (bands at 42 k-points) on 16 vCPUs (AMD EPYC).", "r²SCAN+SOC single point with band energies (72 atoms, 12 k-points, with a search for the band edges over many further k-points): 37 s on 16 vCPUs (AMD EPYC).", "Together these used 57 vCPU-minutes.", "Of these, the runs added for a study of the band edges with spin–orbit coupling (methods run: r²SCAN, r²SCAN+SOC) used 31 vCPU-minutes.", "A calculation may also rest on runs that weren't added for it."]}}